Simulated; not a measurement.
{"series": "Core levels of the products of the adsorption of SiH2Cl2 on Ru(0001)", "what_changes": "how the surface is ended", "about": "These values are gathered from the members' own records, and the series may have further members that aren't given here. A pair of members is compared in the methods that have both. The methods disagree on it if two put it in opposite orders, each by more than any stated margin, and it's otherwise too close to tell if one is within that margin. Signs are counted likewise. A percentage is null where the mean size is within the margin. Agreement between methods doesn't show that they're right.", "quantities": [{"quantity": "Si 2p3/2 binding energy from the Fermi level, in eV", "methods_and_checks": ["Plane-wave PAW DFT in VASP 6.6.1, as the difference of total energies with and without a core hole, corrected on a surface for the hole's periodic images. Each functional takes the same structure, which r²SCAN+rVV10 in our DFT code relaxed, mostly from a learned potential's proposal. Each element's binding energies are tied to one measured line, so the functionals' agreement on their size shows little, and it's their changes between members that test them. The runs have a frozen core, and on our test molecules r²SCAN's 2p shifts of Al, Si, P and S were on average 6 to 7% larger than all-electron PySCF's, by up to 0.6 eV, and some metals' were off by as large a share or more. A small shift whose initial- and final-state parts nearly cancel can be off by a larger one. A member with unlike atoms of an element gives the sort that its note names. Unless the quantity names an element, that atom can be of another element from one member to the next, as the one that binds comes first. Outside metals each face has its own zero, its vacuum level, so a change of binding energy between faces includes that of their potentials, and spectra wouldn't show it as it stands. Members can differ in their site and coverage, and their own records have the known errors."], "members": [{"member": "bare Ru(0001)", "note": "2p3/2 of Si in Cl2Si, bonded to 2 Cl, and to 3 Ru of the surface; its sort is unchecked against measurements", "r²SCAN": 100.2, "RPBE": 100.2, "PBEsol": 100.27}, {"member": "Ru(0001), with a quarter layer of O in hcp hollows (2×2)", "note": "2p3/2 of Si in ClHSi, bonded to H and Cl, and to O and Ru of the surface; its sort is unchecked against measurements", "r²SCAN": 100.43, "RPBE": 100.43, "PBEsol": 100.46}], "agreement": {"margin": 0.1, "all methods": {"on_each_member's_sign": {"agree": 2, "disagree": 0}, "on_each_pair's_order": {"agree": 1, "disagree": 0}}, "RPBE against r²SCAN": {"on_each_member's_sign": {"agree": 2, "disagree": 0}, "on_each_pair's_order": {"agree": 1, "disagree": 0}, "mean_difference": 0.0, "mean_absolute_difference_as_percent_of_the_mean_size": 0.0, "mean_absolute_difference_in_changes_between_members_as_percent_of_their_mean_size": 0.0}, "PBEsol against r²SCAN": {"on_each_member's_sign": {"agree": 2, "disagree": 0}, "on_each_pair's_order": {"agree": 1, "disagree": 0}, "mean_difference": 0.05, "mean_absolute_difference_as_percent_of_the_mean_size": 0.0, "mean_absolute_difference_in_changes_between_members_as_percent_of_their_mean_size": 17.4}}}, {"quantity": "shift from free SiH2Cl2's Si bonded to 2 H and 2 Cl, in eV", "methods_and_checks": ["Plane-wave PAW DFT in VASP 6.6.1, as the difference of total energies with and without a core hole, corrected on a surface for the hole's periodic images. Each functional takes the same structure, which r²SCAN+rVV10 in our DFT code relaxed, mostly from a learned potential's proposal. Each element's binding energies are tied to one measured line, so the functionals' agreement on their size shows little, and it's their changes between members that test them. The runs have a frozen core, and on our test molecules r²SCAN's 2p shifts of Al, Si, P and S were on average 6 to 7% larger than all-electron PySCF's, by up to 0.6 eV, and some metals' were off by as large a share or more. A small shift whose initial- and final-state parts nearly cancel can be off by a larger one. A member with unlike atoms of an element gives the sort that its note names. Unless the quantity names an element, that atom can be of another element from one member to the next, as the one that binds comes first. Outside metals each face has its own zero, its vacuum level, so a change of binding energy between faces includes that of their potentials, and spectra wouldn't show it as it stands. Members can differ in their site and coverage, and their own records have the known errors."], "members": [{"member": "bare Ru(0001)", "note": "2p3/2 of Si in Cl2Si, bonded to 2 Cl, and to 3 Ru of the surface; counted from free SiH2Cl2's Si bonded to 2 H and 2 Cl; its sort is unchecked against measurements", "r²SCAN": -3.6, "RPBE": -3.62, "PBEsol": -3.29}, {"member": "Ru(0001), with a quarter layer of O in hcp hollows (2×2)", "note": "2p3/2 of Si in ClHSi, bonded to H and Cl, and to O and Ru of the surface; counted from free SiH2Cl2's Si bonded to 2 H and 2 Cl; its sort is unchecked against measurements", "r²SCAN": -3.21, "RPBE": -3.24, "PBEsol": -2.98}], "agreement": {"margin": 0.1, "all methods": {"on_each_member's_sign": {"agree": 2, "disagree": 0}, "on_each_pair's_order": {"agree": 1, "disagree": 0}}, "RPBE against r²SCAN": {"on_each_member's_sign": {"agree": 2, "disagree": 0}, "on_each_pair's_order": {"agree": 1, "disagree": 0}, "mean_difference": -0.025, "mean_absolute_difference_as_percent_of_the_mean_size": 0.7, "mean_absolute_difference_in_changes_between_members_as_percent_of_their_mean_size": 2.6}, "PBEsol against r²SCAN": {"on_each_member's_sign": {"agree": 2, "disagree": 0}, "on_each_pair's_order": {"agree": 1, "disagree": 0}, "mean_difference": 0.27, "mean_absolute_difference_as_percent_of_the_mean_size": 7.9, "mean_absolute_difference_in_changes_between_members_as_percent_of_their_mean_size": 20.5}}}, {"quantity": "Cl 2p3/2 binding energy from the Fermi level, in eV", "methods_and_checks": ["Plane-wave PAW DFT in VASP 6.6.1, as the difference of total energies with and without a core hole, corrected on a surface for the hole's periodic images. Each functional takes the same structure, which r²SCAN+rVV10 in our DFT code relaxed, mostly from a learned potential's proposal. Each element's binding energies are tied to one measured line, so the functionals' agreement on their size shows little, and it's their changes between members that test them. The runs have a frozen core, and on our test molecules r²SCAN's 2p shifts of Al, Si, P and S were on average 6 to 7% larger than all-electron PySCF's, by up to 0.6 eV, and some metals' were off by as large a share or more. A small shift whose initial- and final-state parts nearly cancel can be off by a larger one. A member with unlike atoms of an element gives the sort that its note names. Unless the quantity names an element, that atom can be of another element from one member to the next, as the one that binds comes first. Outside metals each face has its own zero, its vacuum level, so a change of binding energy between faces includes that of their potentials, and spectra wouldn't show it as it stands. Members can differ in their site and coverage, and their own records have the known errors."], "members": [{"member": "bare Ru(0001)", "note": "2p3/2 of Cl in Cl2Si, bonded to Si, and to Ru of the surface; its sort is unchecked against measurements", "r²SCAN": 198.86, "RPBE": 198.88, "PBEsol": 198.87}, {"member": "Ru(0001), with a quarter layer of O in hcp hollows (2×2)", "note": "2p3/2 of Cl, bonded to 3 Ru of the surface; its sort is unchecked against measurements", "r²SCAN": 198.53, "RPBE": 198.61, "PBEsol": 198.68}], "agreement": {"margin": 0.1, "all methods": {"on_each_member's_sign": {"agree": 2, "disagree": 0}, "on_each_pair's_order": {"agree": 1, "disagree": 0}}, "RPBE against r²SCAN": {"on_each_member's_sign": {"agree": 2, "disagree": 0}, "on_each_pair's_order": {"agree": 1, "disagree": 0}, "mean_difference": 0.05, "mean_absolute_difference_as_percent_of_the_mean_size": 0.0, "mean_absolute_difference_in_changes_between_members_as_percent_of_their_mean_size": 18.2}, "PBEsol against r²SCAN": {"on_each_member's_sign": {"agree": 2, "disagree": 0}, "on_each_pair's_order": {"agree": 1, "disagree": 0}, "mean_difference": 0.08, "mean_absolute_difference_as_percent_of_the_mean_size": 0.0, "mean_absolute_difference_in_changes_between_members_as_percent_of_their_mean_size": 42.4}}}, {"quantity": "shift from free SiH2Cl2's Cl bonded to Si, in eV", "methods_and_checks": ["Plane-wave PAW DFT in VASP 6.6.1, as the difference of total energies with and without a core hole, corrected on a surface for the hole's periodic images. Each functional takes the same structure, which r²SCAN+rVV10 in our DFT code relaxed, mostly from a learned potential's proposal. Each element's binding energies are tied to one measured line, so the functionals' agreement on their size shows little, and it's their changes between members that test them. The runs have a frozen core, and on our test molecules r²SCAN's 2p shifts of Al, Si, P and S were on average 6 to 7% larger than all-electron PySCF's, by up to 0.6 eV, and some metals' were off by as large a share or more. A small shift whose initial- and final-state parts nearly cancel can be off by a larger one. A member with unlike atoms of an element gives the sort that its note names. Unless the quantity names an element, that atom can be of another element from one member to the next, as the one that binds comes first. Outside metals each face has its own zero, its vacuum level, so a change of binding energy between faces includes that of their potentials, and spectra wouldn't show it as it stands. Members can differ in their site and coverage, and their own records have the known errors."], "members": [{"member": "bare Ru(0001)", "note": "2p3/2 of Cl in Cl2Si, bonded to Si, and to Ru of the surface; counted from free SiH2Cl2's Cl bonded to Si; its sort is unchecked against measurements", "r²SCAN": -2.54, "RPBE": -2.64, "PBEsol": -2.41}, {"member": "Ru(0001), with a quarter layer of O in hcp hollows (2×2)", "note": "2p3/2 of Cl, bonded to 3 Ru of the surface; counted from free SiH2Cl2's Cl bonded to Si; its sort is unchecked against measurements", "r²SCAN": -2.72, "RPBE": -2.75, "PBEsol": -2.47}], "agreement": {"margin": 0.1, "all methods": {"on_each_member's_sign": {"agree": 2, "disagree": 0}, "on_each_pair's_order": {"agree": 0, "disagree": 0, "too_close_to_tell": 1}}, "RPBE against r²SCAN": {"on_each_member's_sign": {"agree": 2, "disagree": 0}, "on_each_pair's_order": {"agree": 1, "disagree": 0}, "mean_difference": -0.065, "mean_absolute_difference_as_percent_of_the_mean_size": 2.5, "mean_absolute_difference_in_changes_between_members_as_percent_of_their_mean_size": 38.9}, "PBEsol against r²SCAN": {"on_each_member's_sign": {"agree": 2, "disagree": 0}, "on_each_pair's_order": {"agree": 0, "disagree": 0, "too_close_to_tell": 1}, "mean_difference": 0.19, "mean_absolute_difference_as_percent_of_the_mean_size": 7.2, "mean_absolute_difference_in_changes_between_members_as_percent_of_their_mean_size": 66.7}}}, {"quantity": "shift from the substrate's own line, of a surface atom that the species has changed, in eV", "methods_and_checks": ["Plane-wave PAW DFT in VASP 6.6.1, as the difference of total energies with and without a core hole, corrected on a surface for the hole's periodic images. Each functional takes the same structure, which r²SCAN+rVV10 in our DFT code relaxed, mostly from a learned potential's proposal. Each element's binding energies are tied to one measured line, so the functionals' agreement on their size shows little, and it's their changes between members that test them. The runs have a frozen core, and on our test molecules r²SCAN's 2p shifts of Al, Si, P and S were on average 6 to 7% larger than all-electron PySCF's, by up to 0.6 eV, and some metals' were off by as large a share or more. A small shift whose initial- and final-state parts nearly cancel can be off by a larger one. A member with unlike atoms of an element gives the sort that its note names. Unless the quantity names an element, that atom can be of another element from one member to the next, as the one that binds comes first. Outside metals each face has its own zero, its vacuum level, so a change of binding energy between faces includes that of their potentials, and spectra wouldn't show it as it stands. Members can differ in their site and coverage, and their own records have the known errors."], "members": [{"member": "bare Ru(0001)", "note": "3d5/2 of surface Ru bonded to H and 9 Ru, and to Si of the species; its sort is unchecked against measurements", "r²SCAN": -0.35, "RPBE": -0.34, "PBEsol": -0.36}, {"member": "Ru(0001), with a quarter layer of O in hcp hollows (2×2)", "note": "3d5/2 of surface Ru bonded to H and 9 Ru, and to Si of the species; its sort is unchecked against measurements", "r²SCAN": -0.24, "RPBE": -0.24, "PBEsol": -0.27}], "agreement": {"margin": 0.1, "all methods": {"on_each_member's_sign": {"agree": 2, "disagree": 0}, "on_each_pair's_order": {"agree": 0, "disagree": 0, "too_close_to_tell": 1}}, "RPBE against r²SCAN": {"on_each_member's_sign": {"agree": 2, "disagree": 0}, "on_each_pair's_order": {"agree": 0, "disagree": 0, "too_close_to_tell": 1}, "mean_difference": 0.005, "mean_absolute_difference_as_percent_of_the_mean_size": 1.7, "mean_absolute_difference_in_changes_between_members_as_percent_of_their_mean_size": 9.1}, "PBEsol against r²SCAN": {"on_each_member's_sign": {"agree": 2, "disagree": 0}, "on_each_pair's_order": {"agree": 0, "disagree": 0, "too_close_to_tell": 1}, "mean_difference": -0.02, "mean_absolute_difference_as_percent_of_the_mean_size": 6.8, "mean_absolute_difference_in_changes_between_members_as_percent_of_their_mean_size": 18.2}}}]}